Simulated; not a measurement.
{"formula": "Cu13Ge3WS16", "space_group": "P-43n", "property": "electric field gradients and quadrupole couplings", "method": {"name": "r²SCAN", "program": "dft", "known_error": "In our tests on 74 crystals, 83 quadrupole couplings of various elements lay typically 10% from the measured ones, and within 25% four times in five, though small ones can be far off."}, "notes": ["The gradients are for atoms at rest. Vzz is the tensor's principal value of largest size. A coupling is the size of eQVzz/h, for the isotope's tabulated quadrupole moment Q (Stone, IAEA, INDC(NDS)-0833, 2021). A site's number counts its element's sites in the structure's order.", "Spin–orbit coupling is left out, which can move the gradients at and beside W. In our tests it moved some heavy elements' by next to nothing, and Bi's in Bi₂Se₃ by over half."], "caution": "Some of these results are doubtful; see the notes after them.", "values": {"sites": {"Cu1": {"Vzz_1e21_V_per_m2": -0.55, "asymmetry": 0.0, "Vzz_axis": "along ⟨100⟩", "isotope": "63Cu", "quadrupole_coupling_size_MHz": 2.91, "highest_NQR_line_MHz": 1.46}, "Cu2": {"Vzz_1e21_V_per_m2": 5.99, "asymmetry": 0.0, "Vzz_axis": "along ⟨111⟩ (towards a neighbouring S)", "isotope": "63Cu", "quadrupole_coupling_size_MHz": 31.8, "highest_NQR_line_MHz": 15.9}, "Cu3": {"Vzz_1e21_V_per_m2": 7.67, "asymmetry": 0.82, "Vzz_axis": "at 87° to its shortest bond (to S)", "isotope": "63Cu", "quadrupole_coupling_size_MHz": 40.8, "highest_NQR_line_MHz": 22.6}, "Ge": {"Vzz_1e21_V_per_m2": 0.23, "asymmetry": 0.0, "isotope": "73Ge", "quadrupole_coupling_size_MHz": 1.11, "highest_NQR_line_MHz": 0.185}, "W": {"Vzz_1e21_V_per_m2": 0.0}, "S1": {"Vzz_1e21_V_per_m2": 0.43, "asymmetry": 0.0, "isotope": "33S", "quadrupole_coupling_size_MHz": 0.724, "highest_NQR_line_MHz": 0.362}, "S2": {"Vzz_1e21_V_per_m2": 12.2, "asymmetry": 0.08, "isotope": "33S", "quadrupole_coupling_size_MHz": 20.4, "highest_NQR_line_MHz": 10.2}}}, "structure": {"cell": {"a": 10.561}, "sites": [["Cu", "6c", 0.25, 0.5, 0], ["Cu", "8e", 0.2451, 0.2451, 0.2451], ["Cu", "12f", 0.2589, 0, 0], ["Ge", "6d", 0.25, 0, 0.5], ["W", "2a", 0, 0, 0], ["S", "8e", 0.3762, 0.3762, 0.3762], ["S", "24i", 0.1213, 0.3737, 0.6286]], "relaxed_in": "r²SCAN", "starting_structure": "a measured one from the Crystallography Open Database"}, "ground_state": {"method": "r²SCAN", "program": "dft", "energy_above_hull_meV_per_atom": 3, "magnetic_order": "none"}, "notes_on_the_results": {"notes": ["By Löwdin's projections, Cu1's d orbitals hold 9.75 electrons, and dxy + dx²−y² − (dxz + dyz)/2 − dz² is 0.00, with z along the axis of Vzz; Cu2's d orbitals hold 9.75 electrons, and dxy + dx²−y² − (dxz + dyz)/2 − dz² is −0.01, with z along the axis of Vzz; Cu3's d orbitals hold 9.73 electrons, and dxy + dx²−y² − (dxz + dyz)/2 − dz² is +0.08, with z along the axis of Vzz. These counts move charge from anions to cations, so they compare only between sites with like neighbours, and to about 0.03 electron. A positive imbalance makes Vzz more positive, but uneven p orbitals, which aren't counted, often outweigh it.", "At Ge, S1 and S2, a coarser mesh of k-points may change the gradient by up to a quarter, or by 0.04 × 10²¹ V/m² where it is small.", "Where the asymmetry is near 1, Vzz's sign and axis say little.", "The remaining notes are on the crystal's structure and ground state.", "The ground state's Fermi level lies less than 0.1 eV below a gap of about 1.0 eV, with 2 holes between them for every 66 atoms."]}, "run_times": {"this_property": ["r²SCAN single point with electric field gradients, 2 runs (66 atoms): 64 s (54 k-points) and 95 s (5×5×5 k-mesh) on 16 vCPUs (AMD EPYC).", "r²SCAN single point (66 atoms, 5×5×5 k-mesh): 2.8 min on 16 vCPUs (AMD EPYC).", "Together these used 86 vCPU-minutes."]}}